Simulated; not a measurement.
{"material": "amorphous Nd₀.₆Al₀.₄O₁.₅ on InAlAs₂", "family": "amorphous insulators on silicon, germanium and other cubic channels", "design": {"channel": "InAlAs2", "host": "Nd", "guest": "Al", "share": 0.4, "nitrogen": 0}, "what": "one periodic stack of amorphous Nd₀.₆Al₀.₄O₁.₅ and InAlAs₂(001), with two interfaces", "formula": "Al47In24Nd35As40O99", "method": "A stack is periodic, with two abrupt interfaces on InAlAs₂(001), and has no native oxide, interlayer, hydrogen or fixed charge. Both of the channel's faces end in Al and In. The insulator has just enough extra anions to take the electrons of the faces' cut bonds. The channel is an unstrained, ordered cell of eight atoms, and not a random alloy. The insulator was melted and quenched between the faces by the learned potential PET-MAD, with every mass set to 25 u, under restraints that keep the channel whole, its back bonds free of anions, the anions apart and the film unpolarised. Then r²SCAN relaxed it for up to about eight steps at one k-point, with the channel's inner planes held, and lined up the two sides by the potentials at their atoms. The insulator's edges are medians over 6 cells of the glass alone, which PET-MAD quenched and r²SCAN relaxed. They are from PBE0 with 1/ε∞ of exact exchange, in one snapshot of PET-MAD's zero-point and 300 K vibrations. The channel's edges are HSE06's at r²SCAN's lattice, with the valence edge raised as spin–orbit coupling raises r²SCAN's. The code is our DFT code, but for the channel's lattice and spin–orbit shift and the glass's ε∞, which are VASP's.", "check_against_measurements": {"summary": "This method failed its check, against internal photoemission from one group on 12 channels and photoemission from seven groups on silicon. Between channels, a change in the insulator's conduction edge over the channel's valence edge was 0.68 eV off (root mean square), where 0.5 was allowed and predicting no change gives 0.70. A change of insulator was 0.69 eV off for electrons, against 0.64, and 0.87 for holes, against 0.92. Without silica, both were about twice as far off as predicting no change. Against internal photoemission, the conduction edges of insulators other than silica lay 0.5 eV too low on silicon, on average, and 0.5 eV too high on germanium. Barriers for holes were 0.7 eV too high on average, and Al₂O₃'s and HfO₂'s on silicon 0.9 to 2.3 eV too high. Nine of the alloy channels weren't compared, SiGe among them. The channel's gap, which the barrier for electrons subtracts, is unchecked, as are the density, the permittivity and the bonds.", "properties": {}}, "known_limit": "Where our DFT code holds a lanthanide's 4f shell in the core, it uses pslibrary's PAW files with an added f projector. That projector was set by agreement with VASP, so a repeat in VASP isn't wholly independent.", "caveats": ["The potential feels no long-range field, and it sets where the ions near the interface end up, and so the interface's dipole. Melting eight pairs again in r²SCAN moved their mean barriers by up to 0.7 eV, and the standard errors leave that out.", "A stack has a gap if r²SCAN gives it over 0.3 eV at its one k-point. The others are averaged in, and the mean is unsound if they are the majority.", "The learned potential treated Nd as La. DFT has Nd with its 4f shell in the core, so the edges leave out any 4f levels.", "By our own rule, a cell is partly crystallised if its cations' strongest Bragg peak is over half a perfect crystal's. Glassy ones have 0.15 to 0.4 of it, and some lie between.", "The hybrid's gaps of these glasses can miss those of real films by about 2 eV either way. Silica's is 9.9 eV against a measured 8.9 (Afanas'ev and Stesmans, 2000)."], "this_stack": {"electron_barrier_ev": 2.142, "hole_barrier_ev": 2.324, "r2scan_gap_at_one_k_point_ev": 1.77}, "mean_of_all_stacks": {"electron_barrier_ev": 1.884, "hole_barrier_ev": 2.581, "percent_with_a_gap": 100.0}, "partly_crystallised": false, "strongest_bragg_peak_of_the_cations": 0.169, "mean_atom_of_the_channel_faces": {"bonds_to_insulator_anions": 2.062, "bonds_to_insulator_cations": 0.125, "bonds_along_the_face": 0.0, "share_with_under_four_bonds": 0.0}, "largest_force_left_ev_angstrom": 0.433, "quench_ps": 13.8, "structure_from_learned_potential": {"lattice_angstrom": [[11.771, 0.0, 0.0], [0.0, 11.771, 0.0], [0.0, 0.0, 34.201]], "sites_fractional": [["Al", 0.0063, 0.0137, 0.4206], ["In", 0.2213, 0.2235, 0.4377], ["Al", 0.0523, 0.5091, 0.4388], ["In", 0.2391, 0.7431, 0.4292], ["Al", 0.542, 0.0084, 0.4248], ["In", 0.7373, 0.2577, 0.4239], ["Al", 0.4625, 0.4669, 0.435], ["In", 0.8145, 0.7927, 0.4236], ["As", 0.1235, 0.3708, 0.3894], ["As", 0.3872, 0.1234, 0.3926], ["As", 0.1158, 0.8716, 0.3836], ["As", 0.391, 0.6261, 0.391], ["As", 0.602, 0.3861, 0.3858], ["As", 0.8894, 0.1458, 0.384], ["As", 0.6346, 0.8671, 0.384], ["As", 0.9101, 0.6186, 0.3921], ["Al", 0.0089, 0.2619, 0.3426], ["In", 0.256, 0.0027, 0.345], ["Al", 0.002, 0.7466, 0.343], ["In", 0.2541, 0.5026, 0.3456], ["Al", 0.4956, 0.2481, 0.3448], ["In", 0.7564, 0.0081, 0.3424], ["Al", 0.5028, 0.7476, 0.3444], ["In", 0.756, 0.5078, 0.3462], ["As", 0.1142, 0.125, 0.3011], ["As", 0.3858, 0.375, 0.3011], ["As", 0.1142, 0.625, 0.3011], ["As", 0.3858, 0.875, 0.3011], ["As", 0.6142, 0.125, 0.3011], ["As", 0.8858, 0.375, 0.3011], ["As", 0.6142, 0.625, 0.3011], ["As", 0.8858, 0.875, 0.3011], ["Al", 0.0, 0.0, 0.2581], ["In", 0.25, 0.25, 0.2581], ["Al", 0.0, 0.5, 0.2581], ["In", 0.25, 0.75, 0.2581], ["Al", 0.5, 0.0, 0.2581], ["In", 0.75, 0.25, 0.2581], ["Al", 0.5, 0.5, 0.2581], ["In", 0.75, 0.75, 0.2581], ["As", 0.1142, 0.375, 0.2151], ["As", 0.3858, 0.125, 0.2151], ["As", 0.1142, 0.875, 0.2151], ["As", 0.3858, 0.625, 0.2151], ["As", 0.6142, 0.375, 0.2151], ["As", 0.8858, 0.125, 0.2151], ["As", 0.6142, 0.875, 0.2151], ["As", 0.8858, 0.625, 0.2151], ["Al", 0.0, 0.25, 0.1721], ["In", 0.25, 0.0, 0.1721], ["Al", 0.0, 0.75, 0.1721], ["In", 0.25, 0.5, 0.1721], ["Al", 0.5, 0.25, 0.1721], ["In", 0.75, 0.0, 0.1721], ["Al", 0.5, 0.75, 0.1721], ["In", 0.75, 0.5, 0.1721], ["As", 0.1142, 0.125, 0.1291], ["As", 0.3858, 0.375, 0.1291], ["As", 0.1142, 0.625, 0.1291], ["As", 0.3858, 0.875, 0.1291], ["As", 0.6142, 0.125, 0.1291], ["As", 0.8858, 0.375, 0.1291], ["As", 0.6142, 0.625, 0.1291], ["As", 0.8858, 0.875, 0.1291], ["Al", 0.0034, 0.0001, 0.088], ["In", 0.2533, 0.2508, 0.0844], ["Al", 0.0022, 0.4934, 0.0877], ["In", 0.2588, 0.7448, 0.0855], ["Al", 0.4991, 0.9995, 0.0842], ["In", 0.7521, 0.2507, 0.085], ["Al", 0.5027, 0.4959, 0.0835], ["In", 0.751, 0.7472, 0.0867], ["As", 0.1087, 0.3744, 0.042], ["As", 0.3973, 0.1342, 0.0395], ["As", 0.1233, 0.8817, 0.047], ["As", 0.3865, 0.6175, 0.0369], ["As", 0.6362, 0.3862, 0.0392], ["As", 0.8975, 0.1261, 0.0438], ["As", 0.6111, 0.8622, 0.0413], ["As", 0.8984, 0.6267, 0.0464], ["Al", 0.0231, 0.2262, 0.996], ["In", 0.2394, 0.019, 0.0034], ["Al", 0.0068, 0.7605, 0.0055], ["In", 0.1947, 0.5475, 0.0022], ["Al", 0.5438, 0.2452, 0.997], ["In", 0.7743, 0.9771, 0.0098], ["Al", 0.5305, 0.718, 0.9939], ["In", 0.7743, 0.5262, 0.9948], ["O", 0.1114, 0.0736, 0.4499], ["O", 0.258, 0.2584, 0.9128], ["O", 0.8125, 0.6823, 0.8158], ["O", 0.4432, 0.2616, 0.7623], ["Nd", 0.4025, 0.443, 0.6436], ["Al", 0.7665, 0.2672, 0.5235], ["O", 0.2256, 0.8896, 0.6381], ["O", 0.4981, 0.3652, 0.8598], ["O", 0.8853, 0.0306, 0.7781], ["O", 0.7696, 0.83, 0.7073], ["O", 0.6414, 0.1127, 0.442], ["O", 0.3948, 0.3509, 0.4562], ["Nd", 0.8391, 0.1002, 0.6835], ["Nd", 0.0824, 0.4615, 0.8193], ["O", 0.495, 0.3166, 0.955], ["Nd", 0.6115, 0.8338, 0.8773], ["Nd", 0.6179, 0.4052, 0.7447], ["O", 0.9598, 0.2912, 0.9555], ["O", 0.3633, 0.1415, 0.519], ["O", 0.1903, 0.114, 0.6678], ["O", 0.9786, 0.4554, 0.4792], ["Nd", 0.8336, 0.4167, 0.6331], ["Nd", 0.2958, 0.1919, 0.8017], ["O", 0.1057, 0.6897, 0.9758], ["Nd", 0.5751, 0.8412, 0.6922], ["O", 0.6815, 0.1453, 0.5263], ["O", 0.581, 0.6333, 0.8741], ["O", 0.0317, 0.6342, 0.8706], ["O", 0.4502, 0.459, 0.7208], ["Nd", 0.307, 0.6115, 0.7265], ["O", 0.9826, 0.2201, 0.7198], ["O", 0.2297, 0.2521, 0.7378], ["O", 0.6037, 0.4552, 0.6146], ["O", 0.0312, 0.7626, 0.5041], ["O", 0.9144, 0.6299, 0.7374], ["Al", 0.6174, 0.4632, 0.5074], ["Al", 0.022, 0.3342, 0.5061], ["O", 0.4607, 0.7762, 0.9544], ["O", 0.7539, 0.9145, 0.8423], ["O", 0.1603, 0.9148, 0.861], ["O", 0.1168, 0.1262, 0.9772], ["O", 0.4171, 0.5592, 0.8133], ["Nd", 0.5118, 0.2138, 0.4876], ["Al", 0.8004, 0.5786, 0.7051], ["Nd", 0.5566, 0.7346, 0.4964], ["O", 0.5762, 0.9357, 0.7566], ["O", 0.6544, 0.1641, 0.9054], ["Al", 0.9987, 0.9677, 0.7526], ["O", 0.6318, 0.1291, 0.9868], ["O", 0.7532, 0.3259, 0.5708], ["O", 0.9976, 0.8305, 0.7743], ["Nd", 0.1191, 0.2958, 0.6667], ["O", 0.1223, 0.0399, 0.5711], ["Nd", 0.1905, 0.6595, 0.5248], ["O", 0.2731, 0.2959, 0.6128], ["O", 0.7033, 0.3496, 0.485], ["O", 0.0642, 0.3414, 0.5569], ["O", 0.8902, 0.4526, 0.7964], ["O", 0.6224, 0.6115, 0.9747], ["Al", 0.097, 0.1949, 0.7504], ["Nd", 0.622, 0.0179, 0.5984], ["O", 0.893, 0.8367, 0.9857], ["O", 0.8293, 0.0019, 0.6106], ["Nd", 0.9503, 0.9422, 0.8448], ["O", 0.7057, 0.5928, 0.7451], ["Nd", 0.7535, 0.8442, 0.7772], ["O", 0.414, 0.9872, 0.6873], ["O", 0.0665, 0.2601, 0.7956], ["O", 0.7805, 0.4314, 0.6975], ["Nd", 0.5302, 0.5063, 0.9243], ["Al", 0.357, 0.3278, 0.7212], ["O", 0.222, 0.8319, 0.5608], ["Nd", 0.0844, 0.9401, 0.5049], ["O", 0.0298, 0.4488, 0.6295], ["O", 0.3669, 0.9362, 0.8031], ["O", 0.3873, 0.6359, 0.6599], ["O", 0.6498, 0.0361, 0.6708], ["O", 0.9154, 0.2304, 0.6379], ["O", 0.0205, 0.5804, 0.5571], ["O", 0.5785, 0.8153, 0.6262], ["O", 0.0621, 0.3925, 0.8891], ["O", 0.6442, 0.4966, 0.8112], ["Nd", 0.9592, 0.147, 0.5782], ["O", 0.1257, 0.0484, 0.7594], ["Nd", 0.6527, 0.6604, 0.5952], ["Al", 0.8553, 0.8577, 0.9366], ["Al", 0.0468, 0.7005, 0.7521], ["O", 0.3227, 0.488, 0.8921], ["O", 0.5387, 0.2107, 0.6011], ["Al", 0.403, 0.8956, 0.9314], ["O", 0.5329, 0.3716, 0.5374], ["O", 0.8878, 0.5131, 0.9444], ["O", 0.3828, 0.8515, 0.8825], ["Al", 0.8197, 0.576, 0.781], ["Nd", 0.3771, 0.7804, 0.6123], ["O", 0.8094, 0.7618, 0.5714], ["O", 0.7132, 0.2151, 0.7343], ["O", 0.7034, 0.4324, 0.8931], ["O", 0.4248, 0.9739, 0.591], ["Nd", 0.2253, 0.943, 0.7023], ["O", 0.7448, 0.772, 0.4794], ["Nd", 0.4476, 0.1984, 0.9019], ["O", 0.1165, 0.7467, 0.7088], ["O", 0.4298, 0.256, 0.6822], ["O", 0.1499, 0.4631, 0.9505], ["O", 0.2783, 0.8138, 0.4834], ["Nd", 0.8243, 0.2418, 0.8965], ["O", 0.6864, 0.5759, 0.5305], ["O", 0.2595, 0.4243, 0.6911], ["Nd", 0.8806, 0.6448, 0.5174], ["O", 0.517, 0.994, 0.9255], ["O", 0.9075, 0.9712, 0.5379], ["Nd", 0.5403, 0.1158, 0.722], ["Al", 0.6459, 0.389, 0.8476], ["Al", 0.8831, 0.8879, 0.5811], ["O", 0.2678, 0.3678, 0.8258], ["O", 0.6068, 0.9063, 0.5378], ["Nd", 0.2782, 0.3157, 0.5456], ["Al", 0.1425, 0.9092, 0.5967], ["Al", 0.2101, 0.3973, 0.9082], ["O", 0.9075, 0.9353, 0.4481], ["O", 0.1372, 0.6005, 0.7735], ["Al", 0.6026, 0.3337, 0.5832], ["O", 0.1569, 0.2894, 0.4898], ["O", 0.0075, 0.8521, 0.6069], ["Al", 0.5508, 0.6157, 0.8232], ["Al", 0.6418, 0.0618, 0.9418], ["O", 0.2755, 0.9604, 0.9462], ["O", 0.5587, 0.7611, 0.8079], ["O", 0.4732, 0.704, 0.5557], ["O", 0.2339, 0.5019, 0.5706], ["Nd", 0.8591, 0.2407, 0.7818], ["O", 0.8098, 0.627, 0.6566], ["O", 0.3169, 0.0875, 0.8623], ["Nd", 0.8337, 0.6017, 0.8804], ["O", 0.735, 0.2771, 0.8339], ["O", 0.1589, 0.5992, 0.4548], ["O", 0.9821, 0.8709, 0.9102], ["Al", 0.088, 0.4728, 0.5833], ["O", 0.982, 0.962, 0.7014], ["Al", 0.0069, 0.4252, 0.9378], ["Nd", 0.9402, 0.788, 0.6716], ["Al", 0.3765, 0.4515, 0.8445], ["Nd", 0.1377, 0.7476, 0.9051], ["Nd", 0.741, 0.9778, 0.4957], ["Nd", 0.1418, 0.0968, 0.9083], ["Nd", 0.3587, 0.1215, 0.6334], ["Al", 0.3061, 0.9387, 0.8499], ["O", 0.4088, 0.7763, 0.7387], ["O", 0.7703, 0.7591, 0.912], ["O", 0.7639, 0.9772, 0.9451], ["O", 0.9083, 0.236, 0.5126], ["O", 0.5387, 0.5368, 0.4716], ["O", 0.5085, 0.9439, 0.4686], ["Al", 0.4661, 0.851, 0.7788], ["O", 0.9612, 0.1149, 0.8754], ["Nd", 0.3902, 0.9471, 0.5261]]}, "structure_after_r2scan": {"lattice_angstrom": [[11.771, 0.0, 0.0], [0.0, 11.771, 0.0], [0.0, 0.0, 34.201]], "sites_fractional": [["Al", 0.9943, 0.0086, 0.4241], ["In", 0.205, 0.2091, 0.4407], ["Al", 0.0469, 0.51, 0.4429], ["In", 0.228, 0.7476, 0.433], ["Al", 0.5278, 0.9957, 0.4301], ["In", 0.7215, 0.2438, 0.426], ["Al", 0.4675, 0.4716, 0.437], ["In", 0.8078, 0.788, 0.4285], ["As", 0.1187, 0.3677, 0.3926], ["As", 0.3801, 0.1195, 0.3954], ["As", 0.1078, 0.8725, 0.385], ["As", 0.3843, 0.6295, 0.3936], ["As", 0.6004, 0.3835, 0.3867], ["As", 0.8819, 0.1427, 0.3859], ["As", 0.6307, 0.8657, 0.3867], ["As", 0.9072, 0.6195, 0.3936], ["Al", 0.0055, 0.2602, 0.3443], ["In", 0.2526, 0.9998, 0.346], ["Al", 0.9996, 0.7456, 0.3438], ["In", 0.2509, 0.4998, 0.3478], ["Al", 0.4915, 0.2447, 0.3463], ["In", 0.7516, 0.003, 0.3435], ["Al", 0.501, 0.7466, 0.3459], ["In", 0.7552, 0.5055, 0.3473], ["As", 0.1142, 0.125, 0.3011], ["As", 0.3858, 0.375, 0.3011], ["As", 0.1142, 0.625, 0.3011], ["As", 0.3858, 0.875, 0.3011], ["As", 0.6142, 0.125, 0.3011], ["As", 0.8858, 0.375, 0.3011], ["As", 0.6142, 0.625, 0.3011], ["As", 0.8858, 0.875, 0.3011], ["Al", 0.0, 0.0, 0.2581], ["In", 0.25, 0.25, 0.2581], ["Al", 0.0, 0.5, 0.2581], ["In", 0.25, 0.75, 0.2581], ["Al", 0.5, 0.0, 0.2581], ["In", 0.75, 0.25, 0.2581], ["Al", 0.5, 0.5, 0.2581], ["In", 0.75, 0.75, 0.2581], ["As", 0.1142, 0.375, 0.2151], ["As", 0.3858, 0.125, 0.2151], ["As", 0.1142, 0.875, 0.2151], ["As", 0.3858, 0.625, 0.2151], ["As", 0.6142, 0.375, 0.2151], ["As", 0.8858, 0.125, 0.2151], ["As", 0.6142, 0.875, 0.2151], ["As", 0.8858, 0.625, 0.2151], ["Al", 0.0, 0.25, 0.1721], ["In", 0.25, 0.0, 0.1721], ["Al", 0.0, 0.75, 0.1721], ["In", 0.25, 0.5, 0.1721], ["Al", 0.5, 0.25, 0.1721], ["In", 0.75, 0.0, 0.1721], ["Al", 0.5, 0.75, 0.1721], ["In", 0.75, 0.5, 0.1721], ["As", 0.1142, 0.125, 0.1291], ["As", 0.3858, 0.375, 0.1291], ["As", 0.1142, 0.625, 0.1291], ["As", 0.3858, 0.875, 0.1291], ["As", 0.6142, 0.125, 0.1291], ["As", 0.8858, 0.375, 0.1291], ["As", 0.6142, 0.625, 0.1291], ["As", 0.8858, 0.875, 0.1291], ["Al", 0.0025, 0.0006, 0.0868], ["In", 0.2513, 0.2536, 0.0835], ["Al", 0.0017, 0.4943, 0.086], ["In", 0.2566, 0.7466, 0.0842], ["Al", 0.499, 0.9989, 0.0834], ["In", 0.751, 0.2521, 0.0842], ["Al", 0.5005, 0.498, 0.0817], ["In", 0.7504, 0.7482, 0.086], ["As", 0.1094, 0.3774, 0.0391], ["As", 0.3961, 0.1358, 0.0394], ["As", 0.1218, 0.8832, 0.0448], ["As", 0.3819, 0.6212, 0.0348], ["As", 0.6351, 0.3869, 0.0375], ["As", 0.897, 0.1286, 0.0427], ["As", 0.6108, 0.8616, 0.0403], ["As", 0.8984, 0.6296, 0.0448], ["Al", 0.018, 0.2316, 0.9933], ["In", 0.2348, 0.0279, 0.002], ["Al", 0.0051, 0.7631, 0.0021], ["In", 0.195, 0.5479, 0.9953], ["Al", 0.542, 0.2422, 0.9959], ["In", 0.7685, 0.984, 0.0082], ["Al", 0.5283, 0.7209, 0.9909], ["In", 0.7727, 0.5303, 0.9925], ["O", 0.0964, 0.0666, 0.4548], ["O", 0.2583, 0.2586, 0.9072], ["O", 0.7953, 0.6699, 0.8151], ["O", 0.4287, 0.2751, 0.7662], ["Nd", 0.3783, 0.437, 0.6456], ["Al", 0.753, 0.2699, 0.5289], ["O", 0.2168, 0.8888, 0.6405], ["O", 0.4987, 0.3617, 0.8587], ["O", 0.8683, 0.0311, 0.7801], ["O", 0.7536, 0.8335, 0.7076], ["O", 0.6249, 0.1022, 0.4497], ["O", 0.4078, 0.3542, 0.4588], ["Nd", 0.8174, 0.0921, 0.6826], ["Nd", 0.0574, 0.4697, 0.8188], ["O", 0.4926, 0.3092, 0.9534], ["Nd", 0.5949, 0.8245, 0.8767], ["Nd", 0.6008, 0.4058, 0.7387], ["O", 0.9498, 0.3008, 0.9547], ["O", 0.3565, 0.1374, 0.5212], ["O", 0.1769, 0.1083, 0.669], ["O", 0.9722, 0.4529, 0.4824], ["Nd", 0.8336, 0.4057, 0.6344], ["Nd", 0.274, 0.2255, 0.8079], ["O", 0.1033, 0.6947, 0.9712], ["Nd", 0.5638, 0.8587, 0.6924], ["O", 0.6745, 0.1438, 0.5337], ["O", 0.5817, 0.6254, 0.8718], ["O", 0.018, 0.6154, 0.8664], ["O", 0.4315, 0.4635, 0.7171], ["Nd", 0.2868, 0.6132, 0.7219], ["O", 0.9753, 0.2148, 0.722], ["O", 0.2252, 0.2342, 0.7407], ["O", 0.5739, 0.4593, 0.6191], ["O", 0.0119, 0.7572, 0.5081], ["O", 0.9069, 0.6332, 0.7318], ["Al", 0.6037, 0.4662, 0.5122], ["Al", 0.012, 0.3306, 0.5091], ["O", 0.4651, 0.7919, 0.9529], ["O", 0.7487, 0.9, 0.8445], ["O", 0.1516, 0.9131, 0.8639], ["O", 0.1121, 0.1321, 0.9744], ["O", 0.4193, 0.5542, 0.8129], ["Nd", 0.5044, 0.2177, 0.4932], ["Al", 0.7932, 0.573, 0.7042], ["Nd", 0.5546, 0.7339, 0.5014], ["O", 0.5645, 0.9353, 0.7586], ["O", 0.6568, 0.1769, 0.9059], ["Al", 0.9756, 0.9635, 0.7527], ["O", 0.6299, 0.1251, 0.9866], ["O", 0.7358, 0.3352, 0.5757], ["O", 0.9705, 0.8271, 0.7757], ["Nd", 0.1053, 0.2859, 0.6695], ["O", 0.1046, 0.0393, 0.5734], ["Nd", 0.1752, 0.6618, 0.528], ["O", 0.2603, 0.2893, 0.6168], ["O", 0.6869, 0.3494, 0.4909], ["O", 0.0544, 0.3316, 0.5601], ["O", 0.8808, 0.4431, 0.7897], ["O", 0.6121, 0.6051, 0.9743], ["Al", 0.0897, 0.1828, 0.7526], ["Nd", 0.6056, 0.0336, 0.5964], ["O", 0.8906, 0.8399, 0.9835], ["O", 0.8068, 0.0045, 0.6142], ["Nd", 0.9394, 0.9458, 0.8446], ["O", 0.6932, 0.586, 0.7426], ["Nd", 0.7401, 0.8373, 0.7792], ["O", 0.397, 0.9965, 0.6943], ["O", 0.0705, 0.2546, 0.7978], ["O", 0.7695, 0.426, 0.6962], ["Nd", 0.5342, 0.4936, 0.9235], ["Al", 0.3423, 0.3262, 0.7234], ["O", 0.1989, 0.8331, 0.5638], ["Nd", 0.0715, 0.9342, 0.509], ["O", 0.0237, 0.4395, 0.6314], ["O", 0.3461, 0.9074, 0.8003], ["O", 0.3343, 0.6234, 0.656], ["O", 0.6244, 0.0436, 0.6721], ["O", 0.9031, 0.2233, 0.6398], ["O", 0.0101, 0.575, 0.5609], ["O", 0.5503, 0.7832, 0.6311], ["O", 0.0474, 0.3832, 0.886], ["O", 0.6488, 0.4881, 0.8074], ["Nd", 0.9441, 0.142, 0.5796], ["O", 0.106, 0.0346, 0.7595], ["Nd", 0.6555, 0.6482, 0.6058], ["Al", 0.8362, 0.8514, 0.9356], ["Al", 0.031, 0.7001, 0.7528], ["O", 0.3428, 0.4919, 0.8982], ["O", 0.5233, 0.2137, 0.6035], ["Al", 0.4003, 0.9066, 0.9296], ["O", 0.5158, 0.374, 0.5413], ["O", 0.8861, 0.5234, 0.9423], ["O", 0.3819, 0.8596, 0.8811], ["Al", 0.7865, 0.5565, 0.7834], ["Nd", 0.3591, 0.7759, 0.6129], ["O", 0.7969, 0.7603, 0.5773], ["O", 0.6951, 0.2179, 0.7356], ["O", 0.7085, 0.4348, 0.8902], ["O", 0.4161, 0.9748, 0.5957], ["Nd", 0.2093, 0.9461, 0.7047], ["O", 0.7419, 0.7731, 0.4849], ["Nd", 0.4476, 0.1973, 0.8994], ["O", 0.1052, 0.7574, 0.7117], ["O", 0.4223, 0.2537, 0.6862], ["O", 0.1476, 0.4683, 0.9428], ["O", 0.2417, 0.8299, 0.4866], ["Nd", 0.831, 0.2448, 0.8947], ["O", 0.6675, 0.5786, 0.5381], ["O", 0.237, 0.4129, 0.6959], ["Nd", 0.8661, 0.649, 0.5253], ["O", 0.5137, 0.0069, 0.9218], ["O", 0.89, 0.97, 0.5425], ["Nd", 0.5219, 0.1183, 0.7282], ["Al", 0.6487, 0.3822, 0.8461], ["Al", 0.8654, 0.8896, 0.5863], ["O", 0.2455, 0.3951, 0.841], ["O", 0.5951, 0.9131, 0.5403], ["Nd", 0.2611, 0.3024, 0.5496], ["Al", 0.1267, 0.9112, 0.6011], ["Al", 0.2096, 0.3979, 0.8986], ["O", 0.8952, 0.9332, 0.4521], ["O", 0.1238, 0.6006, 0.7734], ["Al", 0.5838, 0.3404, 0.5874], ["O", 0.1459, 0.2818, 0.4927], ["O", 0.99, 0.8578, 0.6131], ["Al", 0.5525, 0.6112, 0.8211], ["Al", 0.6414, 0.0681, 0.9393], ["O", 0.2763, 0.9762, 0.9448], ["O", 0.5556, 0.7565, 0.8066], ["O", 0.4217, 0.733, 0.5493], ["O", 0.2237, 0.493, 0.5691], ["Nd", 0.8477, 0.2403, 0.7779], ["O", 0.7972, 0.6207, 0.6552], ["O", 0.3103, 0.0873, 0.8561], ["Nd", 0.8169, 0.6134, 0.8817], ["O", 0.7423, 0.2732, 0.8338], ["O", 0.1532, 0.6009, 0.4594], ["O", 0.9518, 0.8379, 0.9035], ["Al", 0.0807, 0.466, 0.585], ["O", 0.9568, 0.9622, 0.7017], ["Al", 0.0026, 0.4303, 0.9336], ["Nd", 0.9272, 0.7837, 0.6759], ["Al", 0.3794, 0.4618, 0.8487], ["Nd", 0.1154, 0.7404, 0.901], ["Nd", 0.7329, 0.9771, 0.4996], ["Nd", 0.1462, 0.0985, 0.9063], ["Nd", 0.3522, 0.1188, 0.6395], ["Al", 0.2963, 0.9358, 0.847], ["O", 0.4121, 0.7637, 0.7342], ["O", 0.7377, 0.7544, 0.9176], ["O", 0.7598, 0.9798, 0.9439], ["O", 0.8944, 0.237, 0.5177], ["O", 0.5389, 0.5448, 0.4741], ["O", 0.4908, 0.9143, 0.4703], ["Al", 0.4563, 0.839, 0.7765], ["O", 0.9619, 0.1068, 0.8795], ["Nd", 0.3773, 0.9368, 0.5296]]}, "definitions": "The barrier for holes is the channel's valence edge less the insulator's, and that for electrons is the insulator's conduction edge less the channel's. By our own rule, the glass's valence edge passes over one filled level for every 20 anions, which in oxides usually puts it 0.2 to 0.7 eV under the highest, and with nitrogen can put it further. Its conduction edge passes over up to as many empty levels that are spread over fewer than ten atoms.", "run_times": ["r²SCAN and HSE06 on the channel's crystal in our DFT code (8 atoms): 322 s on 16 vCPUs (Intel Xeon).", "melt, quench and vibrations of the glass with PET-MAD, 6 runs (100 atoms): 2,372 to 2,527 s each on 4 vCPUs (AMD EPYC).", "r²SCAN relaxation of the glass in our DFT code, 6 runs (100 atoms): 138 to 593 s each on 16 vCPUs (AMD EPYC, Intel Xeon).", "levels of the glass in our DFT code, once with HSE06 and twice with dielectric-dependent PBE0, 6 runs (100 atoms): 225 to 535 s each on 16 vCPUs (AMD EPYC, Intel Xeon).", "melt and quench of the insulator on the channel with PET-MAD, 10 runs (245 atoms): 503 to 3,992 s each on 16 vCPUs (AMD EPYC, Intel Xeon).", "r²SCAN relaxation of the stack in our DFT code, 10 runs (245 atoms): 330 to 932 s each on 16 vCPUs (Intel Xeon)."]}